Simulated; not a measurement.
{"step": "SiClF3* → SiF3* + Cl*", "face": "ZrSi₂(021)", "about": "Part of a network of reactions for the thermal atomic layer deposition of ZrSi2 on itself. The slab was cut from the crystal at rev-vdW-DF2's lattice (a = 3.698, b = 14.789, c = 3.674 Å), and is 8.9 Å thick, with its lowest 56% of atoms held and Si outermost. In rev-vdW-DF2 it had the lowest surface energy, by only 2.8%, of 36 endings of 9 low-index faces that aren't polar, each in its smallest cell, at chemical potentials midway between those of the film's equilibria with its two neighbouring solids. In rev-vdW-DF2's tests of this slab with Cl, CO and an adatom, a finer k-mesh than the energies' moved an energy of adsorption by up to 0.02 eV (1.3%), a wider cell (where the site was the same) by 0.03 eV (2.3%), and more held layers by 0.10 eV (7.1%), where the percentages are of those energies' mean size. By rev-vdW-DF2's static energies this ending would take up more Si even at the film's Si-poor limit, so a lone fragment here binds to a face that would probably be partly covered.", "method": "Plane-wave PAW DFT in our DFT code. rev-vdW-DF2 made the structures and vibrations, from starts that learned potentials proposed, and r²SCAN+rVV10, optB88-vdW and RPBE are single points on those structures. optB88-vdW is close kin to rev-vdW-DF2, so their agreement shows little, and RPBE has no dispersion, so it binds large fragments too weakly. A star marks what is adsorbed. Each fragment is alone in its cell on a clean face, where a film that grows is crowded and rough. Energies are electronic, with no zero-point energy unless they say so. The slab is Zr18Si36, with its lowest 30 atoms held, in a cell of 0.92 nm² by 27.5 Å, with a dipole correction. Its k-mesh is 2×2 shifted for structures and 3×3 for energies, which are extrapolated from a Gaussian smearing of 0.2 eV. Each energy had a search for lower electronic states. rev-vdW-DF2's also tested for a magnet, and the other methods have spin only where it found one. Wavenumbers are with the slab held still, so by the reduced mass the stretch of a bond to one of its atoms is too low, by up to about half where that atom is much the lighter. Reactants and products are each at their lowest found, and apart, from runs that aren't among those timed here. For a metal complex that any cycle doses, a whole silane, H2, O2, O3 and N2O, that is only among the forms in which it lands from the gas. Free molecules and solids were relaxed in rev-vdW-DF2 too, in cells and meshes of their own, and each method has one cutoff for them and the slab. Atoms count as bonded within 1.22 times the sum of their covalent radii plus 0.1 Å, and hollows of different stacking aren't told apart.", "search": "The learned potential PET-MAD began 18 scans and 40 guesses with the bonds half made, and refined the lowest, which it also tried at 24 other places. Another learned potential climbed from 32 copies of the lowest tops. DFT tried 2 of the lowest paths, and a lower one may exist. Moves between sites and conformers are taken to be faster than the step. One calculator jumped between all these structures, which is the likely cause of any warning on its trajectory's energy.", "known_errors": ["Against 15 barriers of small molecules on Ru, Rh, Ir and NiAl, derived from measurements (three are those of functionals that match molecular beams, one of them RPBE), the mean absolute error was 0.41 eV (46% of the mean size) in rev-vdW-DF2, 0.50 (55%) in r²SCAN+rVV10, 0.35 (39%) in optB88-vdW and 0.16 (18%) in RPBE. On average rev-vdW-DF2 put the 7 from the gas 0.56 eV (77%) too low, the 5 splittings on the surface 0.29 eV (31%) too low and the 3 recombinations 0.28 eV (22%) too high. In rev-vdW-DF2, 29 differences between them of over 0.2 eV (0.87 on average) were 58% off, and 86% had the right sign. So rev-vdW-DF2 missed our pass mark (0.2 eV and 25%, with differences under 50% off and 85% right in sign). RPBE met it. Trends between faces are barely tested. No measured case had a halogen, a precursor or a large ligand, or was on Mo or a silicide.", "A random 162 steps were searched again on PET-MAD alone, about three times as hard and from another seed. In rev-vdW-DF2 its top was over 0.1 eV lower (about 14% of a typical barrier) in 24, and that much higher in 11. Only 10 of the lower ones were converged saddles that lead to the products, and those were at most 0.5 eV lower.", "As a test of the program alone, VASP made r²SCAN+rVV10 single points on the same structures for 1099 steps of smaller fragments without spin. Its barriers differed from our DFT code's by a mean 0.004 eV (0.6% of their mean size), and by at most 0.03."], "outcome": "The top is a saddle that was converged on DFT's forces, with a negative curvature along its mode. DFT relaxations from its two sides gave the structures before and after it. Those could stop at 0.05 eV/Å, so either may be a shelf and no true minimum. It's the highest point of a path of several stages, not all of which DFT followed.", "top_above_the_reactants_eV": {"r²SCAN+rVV10": 0.64, "optB88-vdW": 0.57, "RPBE": 1.12}, "top_above_the_free_molecule_eV": {"r²SCAN+rVV10": 0.36, "optB88-vdW": 0.24, "RPBE": 1.23, "signs": "agree"}, "reaction_energy_eV": {"rev-vdW-DF2": -1.51, "r²SCAN+rVV10": -1.6, "optB88-vdW": -1.44, "RPBE": -0.99, "range": "0.61 eV, 44% of their mean size (0.16 eV without RPBE)", "signs": "agree"}, "rates": {"about": "By transition-state theory, at kT/h over the highest in free energy of the top and the two sides, with no tunnelling, diffusion or count of equivalent paths. Where two fragments meet, a constant is per site, and is to be multiplied by both coverages. The adsorbate's atoms vibrate harmonically on a rigid slab, with imaginary modes and those under 50 cm⁻¹ raised to that, which understates the entropy of what is loosely bound.", "°C": [200, 300, 400], "forward": {"rev-vdW-DF2_zero_point_change_to_the_top_eV": -0.04, "rev-vdW-DF2_prefactor_over_the_top_at_300_°C_per_s": "2.5e+11", "log10_rate_constant_per_s": {"rev-vdW-DF2": [6.0, 7.0, 7.6], "r²SCAN+rVV10": [5.0, 6.1, 6.9], "optB88-vdW": [5.7, 6.7, 7.4], "RPBE": [-0.2, 1.9, 3.3], "range": [6.2, 5.1, 4.3], "range_without_RPBE": [1.0, 0.9, 0.7]}}, "backward": {"rev-vdW-DF2_zero_point_change_to_the_top_eV": -0.02, "rev-vdW-DF2_prefactor_over_the_top_at_300_°C_per_s": "2.0e+12", "log10_rate_constant_per_s": {"rev-vdW-DF2": [-9.4, -5.6, -2.9], "r²SCAN+rVV10": [-11.4, -7.3, -4.3], "optB88-vdW": [-8.9, -5.2, -2.6], "RPBE": [-10.0, -6.1, -3.4], "range": [2.5, 2.1, 1.7], "range_without_RPBE": [2.5, 2.1, 1.7]}}, "from_the_gas": {"about": "Of an ideal gas that is trapped at every collision, and then either leaves or takes this step, on 15 sites a nm².", "collisions_per_site_and_s_at_10_Pa": [7400.0, 6700.0, 6200.0], "log10_chance_per_collision": {"rev-vdW-DF2": [-7.6, -6.9, -6.4], "r²SCAN+rVV10": [-8.2, -7.4, -6.8], "optB88-vdW": [-7.0, -6.4, -5.9], "RPBE": [-17.6, -15.1, -13.3], "range": [10.6, 8.7, 7.4], "range_without_RPBE": [1.2, 1.0, 0.9]}}}, "in_rev-vdW-DF2": {"apart": {"SiClF3*": "no bond to the slab", "Cl*": "Cl to 1 Si and 1 Zr", "SiF3*": "F to 1 Zr; Si to 1 Si and 1 Zr"}, "along_the_path": {"before": {"eV_against_the_top_on_the_structures_mesh": -0.17, "parting_Si2–Cl5_Å": 2.16, "bonded": "Si to 1 Si and 1 Zr; F to 1 Zr (×2)"}, "top": {"eV_against_the_top_on_the_structures_mesh": 0.0, "parting_Si2–Cl5_Å": 2.52, "bonded": "Si to 1 Si and 1 Zr; F to 1 Zr (×2); Cl to 1 Si"}, "after": {"eV_against_the_top_on_the_structures_mesh": -0.71, "parting_Si2–Cl5_Å": 4.42, "bonded": "Si to 1 Si; F to 1 Zr; Cl to 1 Si and 1 Zr"}}, "at_the_top": {"bonds_to_the_slab_Å": {"Si2–Si(s)": [2.27], "Si2–Zr(s)": [3.35], "F3–Zr(s)": [2.4], "F4–Zr(s)": [2.6], "Cl5–Si(s)": [2.69]}, "own_bonds_Å": {"F1–Si2": 1.58, "Si2–F3": 1.7, "Si2–F4": 1.64, "Si2–Cl5": 2.52}, "bader_charge_e": -1.02, "bader_charges_e": {"F1": -0.83, "Si2": 2.15, "F3": -0.87, "F4": -0.87, "Cl5": -0.6}, "work_function_eV": {"clean": 4.95, "with_it": 5.54}, "d_band_centre_of_the_bonded_atoms_when_clean_eV": 1.31, "largest_move_of_a_slab_atom_Å": 0.4, "wavenumbers_cm-1": "91i 44 69 82 104 174 191 202 213 286 327 432 587 750 920", "structure_Å": "F1 0.00 0.00 3.29; Si2 0.25 0.29 1.75; F3 0.48 -1.33 1.27; F4 1.78 0.82 1.54; Cl5 -0.77 2.57 2.08; Zr(s) 1.86 1.27 -1.01; Si(s) -1.01 0.91 -0.03; Zr(s) -0.20 -1.87 -0.97"}}, "notes": ["SiClF3* is taken as it lands from the gas, with no full bond from its Si to the slab. A form with one may be much lower, and may be the one in which it lands on another face.", "In RPBE the reactant lies above the free molecule at this structure, so that method's rates here mean little."], "run_times": ["a search for a fragment's poses with the learned potential PET-MAD (59 atoms): 282 s on 16 vCPUs (AMD EPYC).", "a search for a step's saddles with the learned potential PET-MAD (59 atoms): 1,201 s on 16 vCPUs (Intel Xeon).", "rev-vdW-DF2 search for a saddle and its ends in our DFT code, with the learned potential PET-MAD choosing the steps, 2 runs (59 atoms): 431 to 3,528 s each on 16 vCPUs (Intel Xeon).", "rev-vdW-DF2 relaxation of a slab in our DFT code (54 atoms): 18 s on 16 vCPUs (AMD EPYC).", "rev-vdW-DF2 single point on a slab in our DFT code, with a search for lower electronic states, 3 runs (54 to 59 atoms): 10 to 330 s each on 16 vCPUs (AMD EPYC, Intel Xeon).", "r²SCAN+rVV10 single point on a slab in our DFT code, with a search for lower electronic states, 2 runs (54 to 59 atoms): 67 to 227 s each on 16 vCPUs (AMD EPYC, Intel Xeon).", "optB88-vdW single point on a slab in our DFT code, with a search for lower electronic states, 2 runs (54 to 59 atoms): 27 to 75 s each on 16 vCPUs (AMD EPYC, Intel Xeon).", "RPBE single point on a slab in our DFT code, with a search for lower electronic states, 2 runs (54 to 59 atoms): 12 to 42 s each on 16 vCPUs (AMD EPYC, Intel Xeon).", "searches for saddles and their ends with a learned potential, and not DFT (59 atoms): 17 s on one shared H100.", "rev-vdW-DF2 force constants of an adsorbate by finite differences in our DFT code (59 atoms): 219 s on 16 vCPUs (AMD EPYC)."]}